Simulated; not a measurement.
{"formula": "Y2Sc3Ir2", "space_group": "C2/m", "property": "magnetic ground state among collinear orders", "method": {"name": "r²SCAN", "program": "dft", "known_error": "On metals with no moment on V to Ni or in an f shell in our tests, it told rightly whether a magnet has a net moment or is an antiferromagnet in 4 of 7, gave moments to 7 of 18 that have no magnetic order, and made weak magnets' moments several times too large. Its competing phases and elements may have used any of our builds. Put on one zero, their energies agreed within 0.13 meV per atom in nine of ten, but about one magnetic run in fifty ended in another state."}, "notes": ["The moments are spins alone, and a site's is that within a sphere whose radius is about 0.4 of its atom's shortest bond.", "A label such as Sc2 counts that element's sites, in the structure's order.", "The values leave out spin–orbit coupling."], "caution": "Some of these results are doubtful; see the notes after them.", "values": {"magnetic_order": "antiferromagnetic", "kind_of_order_is_decided_in_this_method": false, "net_moment_μB_per_formula_unit": 0.0, "site_moments_μB": {"Y": [0.06, -0.06], "Sc2": [0.04, -0.04]}, "list_of_orders": [{"order": "the ground state's order", "energy_meV_per_magnetic_atom": -3.9}, {"order": "parallel spins", "energy_meV_per_magnetic_atom": 0}, {"order": "no moments", "energy_meV_per_magnetic_atom": 1.6}]}, "structure": {"cell": {"a": 11.397, "b": 3.804, "c": 8.359, "beta": 117.1}, "sites": [["Y", "4i", 0.3438, 0, 0.2036], ["Sc", "2a", 0, 0, 0], ["Sc", "4i", 0.1266, 0, 0.4332], ["Ir", "4i", 0.337, 0, 0.7683]], "relaxed_in": "r²SCAN", "starting_structure": "a calculated one from the Alexandria database"}, "ground_state": {"method": "r²SCAN", "program": "dft", "energy_above_hull_meV_per_atom": 55}, "notes_on_the_results": {"notes": ["By their coarse meshes of k-points, the list's energies can be several meV off.", "The magnetic order is undecided, since the lowest states are too close to rank with confidence. One of them has a net moment of 0.7 μB per formula unit, and the values are for another. Spins are opposed in all of the Sc2–Sc2 pairs at 3.15 Å and in half of the Sc2–Y pairs at 3.47 Å. The spins form alternating (1 0 −1) layers, 1.3 to 2.7 Å apart. DFT often gives a metal weak moments that the real one lacks, so this one's may not be real.", "This is the lowest state found from nine collinear starts. The list's distances and energies, per magnetic atom, are from rougher runs with fewer k-points, on the structure relaxed from parallel spins. With the full k-points, and relaxed only where that promised a gain, this state lies 3.5 meV per magnetic atom below parallel spins. Relaxing this order promised next to no gain, so its structure is the one to which the parallel start relaxed. The atoms that count as magnetic here are all of the Y and 2/3 of the Sc."]}}